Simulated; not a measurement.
{"material": "Ag2ScAl", "space_group": "Fm-3m (225)", "method": "Plane-wave PAW DFT in our DFT code, on a perfect, fully ordered crystal, which may really be disordered, or stable only at another pressure or temperature. The main method, r²SCAN, relaxed it at 0 K within its space group, and searched its primitive cell for a lower electronic or magnetic state. Its Fermi surface is in r²SCAN, PBEsol, LAK (the meta-GGA of Lebeda, Aschebrock and Kümmel), HSE06 and r²SCAN with spin–orbit coupling, all from that structure and any moments, with no further search. Spin–orbit coupling is left out unless it's named. The interpolated bands were cut into sheets at a row of energies, for a thermal mean at 295 K, and Chambers's formula was summed over the electrons' semiclassical orbits on them, without magnetic breakdown. Except in any section on phonons, the scattering isn't calculated. Every state is assumed to have either the same mean free path λ or the same relaxation time, whose size then cancels from the weak-field Hall coefficient.", "definitions": "The Hall tensor R is that of E = (R B) × J, and is negative for electrons. Its mean is a third of its trace. The Hall density is 1/|eR|, from that mean, and counts the carriers only for a single round pocket. ρλ is the resistivity times an equal path, and its mean is that of the mean conductivity. The Hall mobility is the size of the mean R over the mean resistivity, so in an anisotropic metal it mixes directions. It's left out where the anisotropy is extreme, or puts it above the mobility for every choice of axes. The ballistic conductance is per area of the named plane. x lies along a, y in the plane of a and b, and z at right angles to both.", "tests": "Our tests, as shares of a Hall tensor's largest component (or of 0.5e-10 m³/C, if that is more), for assumed scattering: in the main method, finer meshes and sheets moved about 4,000 metals' tensors at 0 K by a median 0.3%, about one in 100 by over 10%, and the worst by 56%. Our own sum over the triangles stands in for the orbits where the usual sheets failed, where ρλ differs over tenfold between directions, or where the tensors at 0 and 295 K lie very far apart. In PBEsol, VASP with BoltzTraP2 repeated 131 cells of up to 8 atoms within a median 2.5% for equal paths and 5% for equal times, though a tenth were over about 20% off, and the worst 73%. The finer settings moved the mean transverse magnetoresistance at 100 T nm by a median 0.3% of itself and up to 20%, where it's over 0.001%. HSE06's k-mesh is twice as coarse as the others', and neither it nor the phonons' meshes were tested.", "lab_check": "Our Hall coefficients missed their lab check, which was fixed beforehand for equal paths. In 15 nonmagnetic compounds at room temperature, two of them silicides and none an aluminide, the main method's differed from the measured ones by a median 59%, with one sign wrong, and 5 of 14 elements' signs were wrong too. For equal times the compounds' differed by 57%, with no sign wrong. With the phonons' own scattering they differed by 39%, with no sign wrong, in the 14 that gave a value. Most of the measurements are of films or were read off figures, and three doubtful ones were left out. Other studies of three of our worst misses, which we looked for only afterwards, differ from those used by up to tenfold and lie nearer to ours, so these figures may overstate our errors up to twofold.", "series": ["Crystals in Fm-3m with 1 Al, 1 Sc and 2 X in the primitive cell: Hall coefficients"], "with_the_phonons'_scattering": {"method": "The linearised Boltzmann equation was solved at 295 K, at each functional's own 0 K lattice and without spin–orbit coupling, with harmonic phonons and their couplings from density-functional perturbation theory. It leaves out thermal expansion, anharmonicity, defects and all other scattering. The mean free path is ρλ over the resistivity, averaged over three axes.", "by_method": {"r²SCAN": {"Hall_coefficient_1e-10_m3_C": 0.662, "resistivity_uohm_cm": 17.3, "mean_free_path_nm": 8.18, "Hall_mobility_cm2_V_s": 3.8, "cell_lengths_A": [6.56, 6.56, 6.56]}, "PBEsol": {"Hall_coefficient_1e-10_m3_C": 0.89, "resistivity_uohm_cm": 17.8, "mean_free_path_nm": 7.64, "Hall_mobility_cm2_V_s": 5.0, "cell_lengths_A": [6.511, 6.511, 6.511]}, "RPBE": {"Hall_coefficient_1e-10_m3_C": 0.71, "resistivity_uohm_cm": 19.6, "mean_free_path_nm": 7.28, "Hall_mobility_cm2_V_s": 3.6, "cell_lengths_A": [6.679, 6.679, 6.679]}}, "the_resistivity's_lab_check": "This method missed its lab check. At room temperature the main method differed from the measured phonon-limited resistivities of 10 compounds by a factor of 1.6 on average (7 too low). Studies of one compound can differ by 70%. It differed from 16 less certain values, most of which include defects' resistance, by a factor of 1.9 on average (15 too low)."}, "Hall_coefficient_at_295_K_for_assumed_scattering_1e-10_m3_C": {"r²SCAN": {"equal_mean_free_paths": 2.81, "equal_relaxation_times": 0.259}, "PBEsol": {"equal_mean_free_paths": 2.85, "equal_relaxation_times": 0.423}, "LAK": {"equal_mean_free_paths": 2.68, "equal_relaxation_times": 0.032}, "HSE06": {"equal_mean_free_paths": 3.15, "equal_relaxation_times": 0.45}, "r²SCAN with spin–orbit coupling": {"equal_mean_free_paths": 2.76, "equal_relaxation_times": 0.21}}, "its_mean_for_equal_paths": {"sign": "All 5 methods with a value have it positive, though they share that assumption.", "range_across_methods_1e-10_m3_C": 0.47, "as_percent_of_their_mean_size": 16.0}, "from_that_mean": {"r²SCAN": {"sign": "as of holes", "Hall_density_1e22_per_cm3": 2.22, "Hall_density_per_atom": 0.391, "Hall_mobility_for_each_nm_of_path_cm2_V_s": 1.99}, "PBEsol": {"sign": "as of holes", "Hall_density_1e22_per_cm3": 2.19, "Hall_density_per_atom": 0.386, "Hall_mobility_for_each_nm_of_path_cm2_V_s": 2.08}, "LAK": {"sign": "as of holes", "Hall_density_1e22_per_cm3": 2.33, "Hall_density_per_atom": 0.411, "Hall_mobility_for_each_nm_of_path_cm2_V_s": 1.76}, "HSE06": {"sign": "as of holes", "Hall_density_1e22_per_cm3": 1.98, "Hall_density_per_atom": 0.35, "Hall_mobility_for_each_nm_of_path_cm2_V_s": 2.13}, "r²SCAN with spin–orbit coupling": {"sign": "as of holes", "Hall_density_1e22_per_cm3": 2.26, "Hall_density_per_atom": 0.399, "Hall_mobility_for_each_nm_of_path_cm2_V_s": 1.95}}, "by_band_in_r²SCAN_for_equal_paths": {"about": "The bands near the Fermi level, upwards in energy, but for those with next to no part. Two that a screw axis sticks together on a face of the zone count as one.", "bands": [{"percent_of_the_conductivity": 58.1, "part_of_the_mean_Hall_coefficient_1e-10_m3_C": 5.67}, {"percent_of_the_conductivity": 41.9, "part_of_the_mean_Hall_coefficient_1e-10_m3_C": -2.86}]}, "magnetoresistance": {"about": "The rise of the resistivity in a field, in % and to no finer than 0.001, for equal paths. It depends only on the field times the path. A mean is over fields and currents along x, y and z. These values have no lab check.", "transverse_mean": {"r²SCAN": {"100 T nm": 0.85, "1000 T nm": 44.0}, "PBEsol": {"100 T nm": 0.84, "1000 T nm": 43.0}, "LAK": {"100 T nm": 0.92, "1000 T nm": 46.0}, "HSE06": {"100 T nm": 0.83, "1000 T nm": 45.0}, "r²SCAN with spin–orbit coupling": {"100 T nm": 0.84, "1000 T nm": 44.0}}, "longitudinal_mean": {"r²SCAN": {"100 T nm": 0.34, "1000 T nm": 6.0}, "PBEsol": {"100 T nm": 0.32, "1000 T nm": 6.1}, "LAK": {"100 T nm": 0.4, "1000 T nm": 6.4}, "HSE06": {"100 T nm": 0.29, "1000 T nm": 5.1}, "r²SCAN with spin–orbit coupling": {"100 T nm": 0.33, "1000 T nm": 6.0}}}, "Fermi_surface": {"r²SCAN": {"rho_lambda_1e-16_ohm_m2": 14.2, "mean_speed_1e5_m_s": 6.78, "ballistic_conductance_1e15_S_m2": {"(001)": 0.505, "(110)": 0.521, "(111)": 0.557}}, "PBEsol": {"rho_lambda_1e-16_ohm_m2": 13.7, "mean_speed_1e5_m_s": 6.47, "ballistic_conductance_1e15_S_m2": {"(001)": 0.522, "(110)": 0.538, "(111)": 0.575}}, "LAK": {"rho_lambda_1e-16_ohm_m2": 15.2, "mean_speed_1e5_m_s": 6.62, "ballistic_conductance_1e15_S_m2": {"(001)": 0.47, "(110)": 0.485, "(111)": 0.517}}, "HSE06": {"rho_lambda_1e-16_ohm_m2": 14.8, "mean_speed_1e5_m_s": 7.73, "ballistic_conductance_1e15_S_m2": {"(001)": 0.483, "(110)": 0.499, "(111)": 0.532}}, "r²SCAN with spin–orbit coupling": {"rho_lambda_1e-16_ohm_m2": 14.2, "mean_speed_1e5_m_s": 6.74, "ballistic_conductance_1e15_S_m2": {"(001)": 0.504, "(110)": 0.52, "(111)": 0.556}}}, "at_0_K": {"Hall_coefficient_1e-10_m3_C": {"r²SCAN": {"equal_mean_free_paths": 3.42, "equal_relaxation_times": 0.434}}, "largest_change_of_a_component_with_finer_meshes_and_sheets_in_r²SCAN": {"equal_mean_free_paths": {"1e-10_m3_C": 0.004, "percent_of_the_largest_component": 0.1}, "equal_relaxation_times": {"1e-10_m3_C": 0.001, "percent_of_the_largest_component": 0.3}}}, "copper_calculated_likewise": {"Hall_coefficient_at_295_K_1e-10_m3_C": {"with_the_phonons'_scattering": {"r²SCAN": -0.399, "PBEsol": -0.389, "RPBE": -0.477}, "equal_mean_free_paths": {"r²SCAN": -0.357, "PBEsol": -0.358, "LAK": -0.35, "HSE06": -0.375}, "equal_relaxation_times": {"r²SCAN": -0.452, "PBEsol": -0.453, "LAK": -0.444, "HSE06": -0.472}}, "transverse_magnetoresistance_at_100_T_nm_percent": {"r²SCAN": 0.027, "PBEsol": 0.027, "LAK": 0.027, "HSE06": 0.028}}, "structure_in_r²SCAN": {"conventional_cell": {"lengths_A": [6.5599, 6.5599, 6.5599], "angles_deg": [90.0, 90.0, 90.0]}, "primitive_vectors_A": [[0.0, 3.28, 3.28], [3.28, 0.0, 3.28], [3.28, 3.28, 0.0]], "fractional_sites": [["Sc", 0.5, 0.5, 0.5], ["Al", 0.0, 0.0, 0.0], ["Ag", 0.25, 0.25, 0.25], ["Ag", 0.75, 0.75, 0.75]]}, "run_times": ["r²SCAN relaxation of the crystal, with a search for lower electronic states, in our DFT code (4 atoms): 37 s on 32 vCPUs (Intel Xeon).", "r²SCAN Fermi sheets at 295 K, with their orbits in a magnetic field, in our DFT code (4 atoms): 148 s on 16 vCPUs (Intel Xeon).", "r²SCAN Fermi sheets at 0 K, with their orbits in a magnetic field, in our DFT code, 2 runs (4 atoms): 21 to 33 s each on 16 vCPUs (AMD EPYC, Intel Xeon).", "PBEsol Fermi sheets at 295 K, with their orbits in a magnetic field, in our DFT code (4 atoms): 178 s on 16 vCPUs (AMD EPYC).", "LAK Fermi sheets at 295 K, with their orbits in a magnetic field, in our DFT code (4 atoms): 98 s on 16 vCPUs (AMD EPYC).", "HSE06 Fermi sheets at 295 K, with their orbits in a magnetic field, in our DFT code (4 atoms): 108 s on 16 vCPUs (Intel Xeon).", "r²SCAN with spin–orbit coupling Fermi sheets at 295 K, with their orbits in a magnetic field, in our DFT code (4 atoms): 59 s on 16 vCPUs (AMD EPYC).", "r²SCAN phonons and their Hall coefficient, in our DFT code (4 atoms): 724 s on 32 vCPUs (AMD EPYC).", "PBEsol relaxation of the crystal, with a search for lower electronic states, in our DFT code (4 atoms): 15 s on 32 vCPUs (AMD EPYC).", "PBEsol phonons and their Hall coefficient, in our DFT code (4 atoms): 442 s on 32 vCPUs (Intel Xeon).", "RPBE relaxation of the crystal, with a search for lower electronic states, in our DFT code (4 atoms): 29 s on 32 vCPUs (AMD EPYC).", "RPBE phonons and their Hall coefficient, in our DFT code (4 atoms): 435 s on 32 vCPUs (AMD EPYC)."]}